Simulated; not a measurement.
{"formula": "Co2PdRhSe6", "space_group": "R3", "property": "relaxed structure and formation energy", "method": {"name": "r²SCAN", "program": "dft", "known_error": "On magnetic metals in our tests, it missed measured formation enthalpies by 0.08 eV per atom and volumes by 2% on average. Its competing phases and elements may have used any of our builds. Put on one zero, their energies agreed within 0.13 meV per atom in nine of ten, but about one magnetic run in fifty ended in another state."}, "notes": ["A learned potential took the relaxation's first steps, and DFT finished it. No distortion of lower symmetry was looked for, except any that an order of spins or orbitals brings, so the crystal may be unstable against one.", "The hull is built from a list of measured and predicted phases of these elements, in the same method. Most of those were relaxed by a learned potential and then loosely by DFT, which in a few left the potential's cell as it was.", "In our tests the cohesive energies of 22 transition metals missed by 0.4 eV per atom on average, and a compound carries its elements' errors in proportion.", "The states at the Fermi level are averaged over about 0.1 eV.", "A label such as Co1 counts that element's sites, in the structure's order.", "Our list of phases has no other structure of this formula, so none was compared.", "Without a U, r²SCAN can turn an insulating sulfide or selenide with moments into a metal, as r²SCAN did GaV₄S₈ in our tests, though most such metals had no gap in HSE06 either.", "r²SCAN can give a metal moments that are too large, or that the real one lacks, and can choose the wrong order."], "structure": {"cell": {"a": 6.219, "c": 16.329}, "sites": [["Co", "3a", 0, 0, 0], ["Co", "3a", 0, 0, 0.498], ["Pd", "3a", 0, 0, 0.1971], ["Rh", "3a", 0, 0, 0.6972], ["Se", "9b", 0.0196, 0.651, 0.7609], ["Se", "9b", 0.0219, 0.3766, 0.2628]], "relaxed_in": "r²SCAN", "before_relaxation": {"source": "a calculated one from the Alexandria database", "space_group": "R3", "cell": {"a": 6.255, "c": 16.322}, "sites": [["Co", "3a", 0, 0, 0], ["Co", "3a", 0, 0, 0.4981], ["Pd", "3a", 0, 0, 0.2008], ["Rh", "3a", 0, 0, 0.7], ["Se", "9b", 0.0184, 0.6481, 0.7633], ["Se", "9b", 0.0211, 0.3791, 0.265]]}}, "values": {"formation_energy_eV_per_atom": -0.329, "energy_above_hull_meV_per_atom": 73, "cohesive_energy_eV_per_atom": 3.74, "band_gap_eV": 0.0, "states_at_fermi_level_per_eV_per_atom": 0.38, "unenhanced_sommerfeld_coefficient_mJ_per_K2_per_mol_of_atoms": 0.89, "density_g_per_cm3": 7.3, "volume_Å3_per_atom": 18.23, "magnetic_order": "ferromagnetic", "kind_of_order_is_decided_in_this_method": true, "net_moment_μB_per_formula_unit": 1.07, "dimensions_of_bonding": 3, "is_polar": true, "nearest_neighbours_Å": {"Co–Se": 2.38, "Rh–Se": 2.46, "Pd–Se": 2.52}, "neighbours": {"Co1": "6 Se (3 at 2.38 and 3 at 2.45 Å) [CoSe₆ octahedron, angles 85 to 99°]", "Co2": "6 Se (3 at 2.39 and 3 at 2.47 Å) [CoSe₆ octahedron, angles 82 to 99°]", "Pd": "6 Se (3 at 2.52 and 3 at 2.54 Å) [PdSe₆ octahedron, angles 81 to 103°]", "Rh": "6 Se (3 at 2.46 and 3 at 2.50 Å) [RhSe₆ octahedron, angles 81 to 103°]", "Se1": "2 Co at 2.39 and 2.45 Å, 1 Rh at 2.46 Å and 1 Pd at 2.54 Å", "Se2": "2 Co at 2.38 and 2.47 Å, 1 Rh at 2.50 Å and 1 Pd at 2.52 Å"}, "shortest_distances_of_other_pairs_Å": {"Co–Pd": 3.22, "Co–Rh": 3.25}, "lowest_mixture_of_other_formulas": [{"formula": "Co3Se4", "space_group": "Fd-3m", "share_of_atoms": 0.35, "formation_energy_eV_per_atom": -0.339, "structure_is_from": "the Materials Project"}, {"formula": "RhSe2", "space_group": "Pnma", "share_of_atoms": 0.3, "formation_energy_eV_per_atom": -0.517, "structure_is_from": "the Materials Project"}, {"formula": "PdSe", "space_group": "P4_2/m", "share_of_atoms": 0.2, "formation_energy_eV_per_atom": -0.389, "structure_is_from": "the Materials Project"}, {"formula": "CoSe2", "space_group": "Pnnm", "share_of_atoms": 0.15, "formation_energy_eV_per_atom": -0.335, "structure_is_from": "the Materials Project"}], "energy_above_that_mixture_meV_per_atom": 73}, "notes_on_the_results": {"notes": ["Through its 6 Se, Co1 shares a face with 1 Pd, edges with 3 Rh, and corners with 6 Co (Co–Se–Co 136 to 138°) and 3 Pd. Through its 6 Se, Co2 shares a face with 1 Rh, edges with 3 Pd, and corners with 6 Co (Co–Se–Co 136 to 138°) and 3 Rh. Through its 6 Se, Pd shares a face with 1 Co, edges with 3 Co, and corners with 3 Co and 6 Rh. Through its 6 Se, Rh shares a face with 1 Co, edges with 3 Co, and corners with 3 Co and 6 Pd.", "The formation energy is relative to ferromagnetic fcc Co (lower in r²SCAN than its usual form), fcc Pd (ferromagnetic in r²SCAN, unlike the real metal; the moments lower that metal by about 10 meV per Pd atom), fcc Rh and trigonal Se."]}, "run_times": {"relaxation_and_ground_state": ["The learned potential PET-OMat, first guess at the structure, which DFT may not use (10 atoms): 7 s on 4 vCPUs (AMD EPYC).", "r²SCAN single point, 2 runs (10 atoms): 17 s (4×4×4 k-mesh, spin-polarised) and 19 s (320 k-points, light settings) on 4 vCPUs (Intel Xeon).", "r²SCAN single point, 17 runs (spin-polarised): from 9 s (10 atoms, 6×6×6 k-mesh, light settings) to 4.9 min (20 atoms, 256 k-points) on 16 vCPUs, summing to 25 min.", "r²SCAN relaxation, 4 runs (spin-polarised): from 25 s (10 atoms, 6×6×6 k-mesh, 6 steps) to 1.8 min (20 atoms, 96 k-points, 5 steps) on 16 vCPUs, summing to 4.1 min.", "r²SCAN single point, 2 runs (spin-polarised, light settings): 3.1 min (10 atoms, 320 k-points) and 6.0 min (20 atoms, 200 k-points) on 16 vCPUs.", "r²SCAN single point with band energies (10 atoms, 8×8×8 k-mesh, bands at 246 k-points, spin-polarised): 56 s on 16 vCPUs (AMD EPYC).", "Together these used 11 vCPU-hours."]}}